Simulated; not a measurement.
{"formula": "BaMg2Sn2", "space_group": "I4/mmm", "property": "Bader charges", "method": {"name": "r²SCAN, with Bader's analysis of the density", "program": "our DFT code", "known_error": "In our tests on over 100 crystals, our DFT code's and VASP's mean charges of an element differed by 0.01 e in the median, and by about 0.3 e at most, in perchlorates, where our DFT code's match a calculation with all the electrons."}, "notes": ["A Bader charge is not an oxidation state: in a salt it's usually smaller, and in an alloy it also counts how the atoms share the space.", "Our own script averages the atoms' charges, and gives any maximum of the density on a bond between two like atoms of a non-metal or metalloid to those atoms.", "Electrons between the atoms, as in an electride, count as an atom's unless the density has a maximum there.", "The values leave out spin–orbit coupling."], "structure": {"cell": {"a": 4.903, "c": 12.296}, "sites": [["Ba", "2a", 0, 0, 0], ["Mg", "4d", 0, 0.5, 0.25], ["Sn", "4e", 0, 0, 0.3809]], "relaxed_in": "r²SCAN", "starting_structure": "a calculated one from the Alexandria database"}, "values": {"mean_charges_e": {"Ba": 1.26, "Mg": 1.45, "Sn": -2.08}, "mean_basin_volumes_Å3": {"Ba": 30.2, "Mg": 8.6, "Sn": 50.2}}, "ground_state": {"method": "r²SCAN", "program": "our DFT code", "energy_above_hull_meV_per_atom": 0, "magnetic_order": "none"}, "run_times": {"this_property": ["Our DFT code, r²SCAN single point with Bader charges (5 atoms, 576 k-points): 9 s on 4 vCPUs (AMD EPYC)."]}}